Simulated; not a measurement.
{"formula": "VFeRhIr", "space_group": "I-4m2", "property": "Mössbauer parameters", "of": {"nucleus": "193Ir"}, "method": {"name": "r²SCAN", "program": "dft", "known_error": "These runs use the DFT code's usual PAW data, as the ground state did."}, "notes": ["The hyperfine field rests on the calculated magnetic order, leaves out its orbital and dipolar parts, which can be as large, and isn't given as a value. It has hardly been tested at this nucleus, and may be several times off.", "Spin–orbit coupling is left out, which can move the gradients at and beside Ir. In our tests it moved some heavy elements' by next to nothing, and Bi's in Bi₂Se₃ by over half.", "The gradients are those of the magnetic state, whose order, uneven filling of the orbitals or slight distortion can give a site a gradient or an asymmetry that the structure's symmetry forbids.", "The remaining notes are on the crystal's structure and ground state.", "r²SCAN puts the magnetic metals Cr, Fe and Co too low in energy beside many of their compounds, so one that has been made can seem unstable, most of all where that element is among its competing phases.", "r²SCAN can give a metal moments that are too large, or that the real one lacks, and can choose the wrong order."], "structure": {"cell": {"a": 3.886, "c": 7.083}, "sites": [["V", "2a", 0, 0, 0], ["Fe", "2b", 0, 0, 0.5], ["Rh", "2c", 0, 0.5, 0.25], ["Ir", "2d", 0, 0.5, 0.75]], "relaxed_in": "r²SCAN", "starting_structure": "a calculated one from the Alexandria database"}, "values": {"sites": {"Ir": {"isomer_shift_mm_per_s": 1.18, "quadrupole_splitting_mm_per_s": 1.84, "Vzz_1e21_V_per_m2": 11.9, "asymmetry": 0, "Vzz_axis": "along c", "contact_hyperfine_field_T": null}}}, "ground_state": {"method": "r²SCAN", "program": "dft", "energy_above_hull_meV_per_atom": 47, "magnetic_order": "antiferromagnetic"}, "notes_on_the_results": {"notes": ["The parameters are for atoms at rest. Velocities are for the γ ray of 73 keV. The splitting has the sign of eQVzz, for the ground level's tabulated quadrupole moment Q of +751 mb (Stone, IAEA, INDC(NDS)-0833, 2021).", "At Ir the calculation gives a contact hyperfine field of zero.", "By Löwdin's projections in the DFT code, Ir's d orbitals hold 8.03 electrons, and dxy + dx²−y² − (dxz + dyz)/2 − dz² is −0.02, with z along the axis of Vzz. These counts move charge from anions to cations, so they compare only between sites with like neighbours, and to about 0.03 electron. A positive imbalance makes Vzz more positive, but uneven p orbitals, which aren't counted, often outweigh it.", "The isomer shift is against Ir metal, from the density at the nucleus by a straight line that is fitted to the measured shifts of 7 sites. So few sites make the known error itself unsure, and five of them are complex ions, which we calculated in salts of our own choice."]}, "run_times": {"this_property": ["r²SCAN single point with electric field gradients (8 atoms, 3,600 k-points, spin-polarised): 2.6 min on 16 vCPUs (Intel Xeon).", "r²SCAN single point with electric field gradients on a coarser k-mesh as a check (8 atoms, 1,728 k-points, spin-polarised): 6.3 min on 4 vCPUs (Intel Xeon).", "r²SCAN single point (8 atoms, 810 k-points, spin-polarised): 74 s on 4 vCPUs (AMD EPYC).", "Together these used 72 vCPU-minutes."]}}